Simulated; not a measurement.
{"material": "amorphous Si₃₆Al₃₅Y₂₉ oxide", "nominal_atomic_percent": {"Al": 13.06, "O": 62.69, "Si": 13.43, "Y": 10.82}, "how_its_cells_were_made": "The learned potential PET-MAD-S 1.6 cooled 6 melts of about 100 atoms (starting temperature 3600 to 4000 K) at 79 to 89 K/ps, with its pressure corrected to DFT's, to 45% of their starting temperature, and then to 300 K in a few ps. VASP, in r²SCAN+rVV10 without spin, then relaxed each glass's atoms and volume at 0 K. Springs kept the hot anions from pairing. So fast a quench leaves more disorder than a real glass has, and the composition may really crystallise or unmix.", "cell": "Number 3 of 6. One cell's values scatter about the glass's.", "atoms_in_the_cell": {"Al": 13, "O": 62, "Si": 13, "Y": 11}, "structure": {"method": "A learned potential's quench, last relaxed in r²SCAN+rVV10 by our DFT code.", "cubic_cell_side_angstrom": 10.712, "positions_angstrom": {"Al": [[8.64, 3.46, 5.28], [10.54, 3.38, 7.54], [0.98, 4.08, 5.1], [3.62, 0.88, 9.4], [9.85, 9.32, 4.99], [1.28, 9.55, 3.21], [3.65, 7.49, 7.91], [0.84, 6.17, 8.88], [9.0, 9.44, 1.81], [5.42, 7.72, 2.34], [3.05, 5.29, 3.43], [3.57, 10.2, 6.66], [5.85, 9.66, 8.04]], "O": [[1.68, 5.55, 4.45], [2.84, 9.36, 4.05], [0.55, 10.64, 4.65], [5.64, 6.89, 0.51], [4.81, 6.08, 7.8], [1.44, 2.49, 4.4], [8.5, 0.33, 1.27], [4.54, 0.22, 8.07], [4.77, 8.64, 7.06], [2.6, 0.89, 6.13], [7.45, 9.51, 7.41], [0.13, 1.72, 6.6], [8.88, 7.72, 5.15], [8.86, 3.17, 7.03], [9.27, 2.61, 0.49], [4.18, 6.4, 2.66], [2.74, 2.3, 8.84], [9.06, 1.92, 4.52], [4.65, 9.03, 1.21], [0.09, 2.61, 9.1], [10.07, 5.2, 8.32], [0.16, 7.75, 8.21], [5.94, 6.14, 5.44], [2.36, 4.56, 1.97], [7.41, 5.41, 7.49], [8.28, 10.15, 4.75], [4.48, 4.12, 10.02], [7.67, 4.51, 1.74], [5.23, 3.82, 6.82], [4.62, 1.43, 0.03], [2.48, 10.54, 10.19], [8.35, 7.01, 9.36], [1.78, 4.52, 9.69], [5.45, 9.05, 3.57], [7.0, 3.68, 4.76], [4.77, 10.62, 5.39], [6.83, 6.83, 2.99], [1.59, 0.21, 2.08], [6.74, 2.62, 0.07], [10.11, 9.12, 3.15], [1.09, 6.74, 10.58], [1.32, 4.02, 6.81], [8.58, 0.55, 9.34], [6.04, 9.24, 9.74], [6.7, 1.15, 3.34], [3.77, 7.76, 9.68], [2.32, 9.02, 7.3], [0.64, 8.14, 5.43], [9.99, 4.54, 4.87], [9.99, 6.41, 1.87], [10.21, 9.75, 6.96], [8.12, 4.66, 9.98], [4.22, 0.72, 2.99], [7.38, 8.82, 1.59], [10.69, 0.31, 10.67], [7.03, 1.27, 5.95], [2.32, 6.33, 7.93], [4.89, 3.38, 1.77], [1.38, 8.01, 2.15], [1.71, 2.17, 0.49], [9.87, 8.52, 0.49], [3.97, 3.89, 4.13]], "Si": [[9.25, 1.05, 0.02], [7.99, 3.59, 0.47], [1.51, 2.92, 9.74], [5.9, 5.34, 6.83], [5.03, 8.27, 10.54], [1.16, 1.21, 5.46], [8.5, 5.54, 8.67], [0.3, 7.44, 1.09], [0.76, 8.63, 6.97], [1.47, 0.48, 0.51], [7.78, 0.96, 4.49], [4.24, 10.1, 3.94], [5.15, 2.99, 0.24]], "Y": [[9.07, 8.96, 8.91], [3.32, 4.33, 7.88], [2.86, 2.46, 2.55], [10.4, 6.59, 4.06], [6.84, 8.19, 5.23], [5.24, 2.25, 5.22], [3.27, 5.74, 0.44], [8.81, 0.94, 7.15], [6.03, 4.85, 3.3], [6.11, 0.08, 1.54], [7.91, 6.66, 0.98]]}}, "density": {"method": "The volume that VASP's r²SCAN+rVV10 gave after the learned potential's quench.", "known_error": "It was 4% from the measured density (root mean square) in 45 oxide glasses and dense films.", "g_per_cm3": 3.63}, "thermal_conductivity": {"method": "Calculated by the harmonic theory of Allen and Feldman, in r²SCAN+rVV10 without spin, by our plane-wave PAW DFT code. That relaxed the cell's atoms again at its volume, to 0.003 eV/Å, and found its force constants by perturbation theory, at 500 eV and Γ. They were interpolated to 4×4×4 wavevectors, with the long-ranged forces of the Born charges. A mode's diffusivity sums its couplings to the others by the heat flux, and we gave that sum's delta function a Gaussian's standard deviation of 1.4 meV, which is four spacings of the lower half of the modes. The modes have Bose–Einstein statistics, and the structure is frozen at every temperature. Anharmonicity, the long free paths of sound waves, any electrons' heat and a film's interfaces are left out.", "known_error": "It usually reads low, and it failed its check on films. For about 55 bulk oxide glasses at room temperature, it gave a median 0.8 of the measured value, and 0.65 to 1.1 for eight in ten. About a quarter of those were measured as diffusivities, which we multiplied by our own heat capacities. For 19 oxide and nitride films the median was 0.8 too, but that range was 0.5 to 1.6, and it predicted the changes between one laboratory's films no better than assuming none. In–Zn and In–Ga–Zn oxides read 0.45 to 0.75, and no oxide of Hf or Zr could be checked. Other temperatures are nearly unchecked, and the cold values can be much lower still, as Si₃N₄'s was at 100 K.", "at_300_k_w_per_m_k": 0.896, "along_x_y_and_z_at_300_k_w_per_m_k": [0.907, 0.916, 0.866], "by_temperature_w_per_m_k": {"100 K": 0.429, "150 K": 0.608, "200 K": 0.737, "250 K": 0.829, "300 K": 0.896, "400 K": 0.983, "500 K": 1.03, "600 K": 1.07}}, "dielectric_response": {"method": "Perturbation theory in r²SCAN+rVV10 by our DFT code, on a shifted 2×2×2 mesh, with the ions' part from the harmonic modes at Γ. One soft mode can dominate that part in a cell.", "known_error": "These weren't themselves checked against measurements. In 356 oxide cells both constants were a median 2% above those of a method in VASP, whose static constant erred by about 25% against measured oxides. That one was 1.6 to 1.8 times too high for five of nine films with much La or Zr, and only 0.4 to 0.6 of the four highest measured constants, those of Nb₂O₅, SrTa₂O₆, LaLuO₃ and a bismuth borate.", "electronic_dielectric_constant": 2.95, "static_dielectric_constant": 10.1, "mean_born_charges_e": {"Al": 2.77, "O": -1.89, "Si": 3.18, "Y": 3.64}}, "run_times": ["r²SCAN+rVV10 relaxation, perturbation theory with a field and Allen–Feldman sums in our DFT code (99 atoms): 403 s on 16 vCPUs (AMD EPYC)."]}